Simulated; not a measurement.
{"formula": "SrBiO2Br", "space_group": "Cmcm", "property": "point defect", "of": {"defect": "Sr vacancy"}, "method": {"name": "DD-RSH-CAM supercell at one k-point, with the atoms held where r²SCAN left them after a search in PBEsol, and corrected for its size", "program": "VASP 6.6.1, with our DFT code for the band gap and the permittivities, and pydefect 0.10.1 for the correction"}, "notes": ["Charges from +4 to −2 were calculated, in a supercell of 60 atoms whose images lie 11.3 Å apart. There, at one mean-value k-point, away from Γ, VASP relaxed 50 defect structures with PBEsol, and then, with r²SCAN, the best at each charge that the defect held. A relaxation stops, often at its first step in the second functional, once it is predicted to gain under 4 meV more in the first or 8 meV in the second, and that gain is counted. One that runs out of steps may have up to 50 meV left. The size correction (after Kumagai and Oba) uses a static permittivity of 9.1 to 16.6 by axis.", "The remaining notes are on the crystal's structure and ground state.", "With spin–orbit coupling a gap in r²SCAN is usually too narrow, so it needn't be nearer the real one than the gap without."], "caution": "Some of these results are doubtful; see the notes after them.", "values": {"host_band_gap_eV": 5.27, "stable_charges": [4, 2, -2], "further_charges_may_be_stable": true, "transition_levels": [{"charges": "+4/+2", "above_valence_band_eV": 0.24, "below_conduction_band_eV": 5.03}, {"charges": "+2/-2", "above_valence_band_eV": 1.6, "below_conduction_band_eV": 3.67}]}, "structure": {"cell": {"a": 5.8, "b": 12.925, "c": 5.674}, "sites": [["Sr", "4c", 0, 0.1029, 0.25], ["Bi", "4c", 0, 0.4217, 0.25], ["O", "8e", 0.268, 0, 0], ["Br", "4c", 0, 0.7555, 0.25]], "relaxed_in": "r²SCAN", "starting_structure": "a measured one from the Crystallography Open Database"}, "ground_state": {"method": "r²SCAN", "program": "our DFT code", "energy_above_hull_meV_per_atom": 0, "magnetic_order": "none"}, "notes_on_the_results": {"notes": ["VASP then ran DD-RSH-CAM on eight of the defect's structures and on the perfect cell, with the atoms held. Those are the states that were stable in r²SCAN or might become so, and the hybrid hasn't tested any other charge. The valence-band top is the perfect cell's highest level, moved by r²SCAN's step from its k-point to the true top, and the gap of 5.3 eV is DD-RSH-CAM's by our DFT code. These values leave out spin–orbit coupling, which narrows the ground state's gap by 0.23 eV. DD-RSH-CAM's share of exact exchange falls from 100% at short range to 24% at long range, which is the inverse of the crystal's electronic permittivity, and is half way between at 0.4 Å.", "As the Fermi level rises through the gap, the defect's charge goes from +4 to +2, then −2. (+4/+2) lies 0.24 eV above the valence-band top and 5.03 eV below the conduction-band bottom. It takes more than one electron at once (negative U), and there the charge +3 lies 0.80 eV higher. (+2/−2) lies 1.60 eV above the valence-band top and 3.67 eV below the conduction-band bottom. It takes more than one electron at once (negative U), and there the charge +1 lies 0.08 eV higher, 0 lies 0.61 eV higher and −1 lies 0.15 eV higher.", "Counting from the valence-band top, the study from r²SCAN's energies, in HSE06's gap of 4.3 eV, has (+2/−1) unsettled at 0.63 eV; (−1/−2) at 1.14 eV. That puts (−1/−2) 3.11 eV below HSE06's conduction-band bottom. That study's energy at a charge of −1 isn't plain r²SCAN's, whose self-interaction tends to spread a carrier. The trapped hole's energy is taken from its orbital, as calculated in the same structure without that carrier. Not all of that study's levels are settled.", "At a charge of −2, its 4 nearest O (at first 2.49 Å away) move about 0.2 Å outwards. At a charge of +2, with two unpaired electrons and 97% of the atoms' spin on two O, one O atom nearby moves 1.1 Å towards the site, and then has 1 O at 1.23 Å, while one other O atom moves 1.1 Å towards the site. At a charge of +4, one Br atom nearby moves 3.9 Å, into the empty site, and then has 4 O at 1.84 Å.", "At a charge of +2, DD-RSH-CAM leaves a force of 4.0 eV/Å, net of any in the perfect cell, on an atom, so that state might gain up to some tenths of an eV by relaxing. With self-interaction taken out, the study in r²SCAN traps a hole 1.14 eV from the valence-band top, at a charge of −1. Methods can differ by half an eV or more on such a carrier, even on one structure.", "At a charge of +4 at least one starting structure didn't settle, or rearranged the whole cell, and is left out. At a charge of 0 or above, the vacancy's holes can bond the anions around it in many ways. So further starting structures brought those anions together, or moved one towards the empty site. The most promising new structures, if any, were also relaxed in r²SCAN, and count where it finds them clearly lower. A still lower one isn't ruled out. That near the valence-band top, and at so high a charge, (+4/+2) may not lie in the gap at all, given the error of the correction for the cell's size.", "Each charge's spin was chosen at a k-point that splits degenerate levels, and in PBEsol unless another came close there, so a higher one may be the true one. At a charge of +4 it has in effect become Br on Sr's site beside a vacancy of Br. No barrier to that change was calculated, so a plain vacancy may persist, with other levels. Only the nearest neighbours are listed, so longer bonds may be left out.", "The study in r²SCAN has these doubts, which the hybrid hasn't tested. With the Fermi level at the valence-band top, Bi on Sr's site and a distant vacancy of Bi together cost 0.5 eV less, so there this vacancy may turn into such a pair.", "In the study in r²SCAN, the last hole at a charge of +4 is bound hardly more deeply, if at all, than one that traps itself in the perfect crystal, which gains perhaps 0.29 eV with its self-interaction avoided. So it may belong or pass to the host, and that charge may not be stable. In our tests on nine oxides of Zn, Cd or main-group metals, DD-RSH-CAM's gap was always wider than the measured one, by 0.7 eV on average. So this gap may be too wide, and levels may lie nearer one edge or both than is given.", "The remaining notes are on the crystal's structure and ground state.", "Without spin–orbit coupling, a wide gap in r²SCAN of an oxide of Bi is typically within about 10% of the measured edge of absorption."], "on_the_method": {"known_error": "This sort of defect wasn't checked systematically, but donors' levels deeper than 0.1 eV were 0.4 eV from measured ones on average, and anion vacancies' 0.2 eV."}}, "run_times": {"this_property": ["Our DFT code, r²SCAN DFPT permittivity and Born charges with their ground state (10 atoms, 48 k-points, further k-points of its own for the field's response): 11 s on 16 vCPUs (AMD EPYC).", "Our DFT code, RPA@r²SCAN dielectric matrix at one q-point with its ground state (10 atoms, 4 k-points, 887 empty bands, 150 eV screening cutoff): 32 s on 16 vCPUs (Intel Xeon).", "Our DFT code, DD-RSH-CAM single point (10 atoms, 36 k-points): 38 s on 16 vCPUs (Intel Xeon).", "Our DFT code, DD-RSH-CAM's screened stand-in single point with band energies (10 atoms, 36 k-points, bands at 2 k-points): 49 s on 16 vCPUs (Intel Xeon).", "Our DFT code, r²SCAN single point (10 atoms, 48 k-points): 7 s on 4 vCPUs (AMD EPYC).", "Our DFT code, HSE06 single point with band energies (10 atoms, 36 k-points, bands at 2 k-points): 43 s on 16 vCPUs (Intel Xeon).", "Our DFT code, r²SCAN single point with band energies (10 atoms, 90 k-points, bands at 4 k-points): 9 s on 4 vCPUs (Intel Xeon).", "Our DFT code, r²SCAN DFPT Γ-point phonons, permittivity and Born charges with their ground state (10 atoms, 48 k-points, further k-points of its own for the field's response): 22 s on 16 vCPUs (AMD EPYC).", "pydefect, finite-size charge corrections, 68 runs: 2 to 5 s each on 4 vCPUs (AMD EPYC), summing to 2.7 min.", "Its runs, timed or not, include those on the perfect crystal, and the semilocal search for the defect's structures."]}}